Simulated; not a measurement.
{"material": "amorphous La₆₆Hf₂₂Ba₁₂ oxide", "family": "amorphous high-κ oxides", "design": {"base": "La", "second": "Hf", "second_percent": 22, "third": "Ba", "third_percent": 12, "fourth": null, "fourth_percent": 0, "nitrogen": 0}, "nominal_atomic_percent": {"Ba": 4.71, "Hf": 8.63, "La": 25.88, "O": 60.78}, "method": "One cell of this glass, which learned potentials quenched from the melt and DFT then relaxed. One cell's values scatter about the glass's. Springs kept the hot anions from pairing. So fast a quench leaves more disorder than a real glass has, and the composition may really crystallise or unmix. VASP then calculated the cells in r²SCAN+rVV10 at one k-point, without spin. A cell counts as relaxed if no force is over 0.15 eV/Å. A learned potential proposes how the ions follow a strain or a field, and directions in which it slides are pinned. That can leave one cell's modulus a fifth too high. The moduli are Voigt's averages, an upper bound. Neighbours are counted within 1.32 times the cation's usual distance to its three nearest anions, and their means are over the cations. The mean bond length averages each kind of bond's median. The formation energy is from the elements' crystals and molecules, whose runs had their own cutoff and k-meshes, with no correction. The electrons' responses are plain r²SCAN's. The spectrum is of independent electrons on a finer mesh, with the empty bands raised by HSE06's shift. Tauc's line is fitted where α is 30,000 to 200,000 per cm, and no gap is given where it ends well below the cells' lowest transitions. The index is at 633 nm, from ε∞ in a finite field, with that spectrum's dispersion.", "check_against_measurements": {"summary": "Against measurements on dense films and bulk glasses of oxides and oxynitrides, this method's mean error, and its root-mean-square error in a change, were: density 1% low and 5% (45 cases); Young's modulus 18% low and 21% (29 cases); index 1% high and 3% (34 cases); dielectric constant κ 3% low and 37% (76 cases); Tauc gap 13% low and 23% (31 cases, and 1 with no value). Over amorphous materials of all sorts, they were 1% high and 2% for 50 bond lengths, and 1% high and 13% for 53 coordination numbers. No formation energy or thermal conductivity was compared.", "properties": {"density": {"bar": "met", "least_change_taken_as_resolved": "12%"}, "Young's modulus": {"bar": "missed, with an error in a change of 21% (23% among films), against a bar of 11% and 64% for predicting no change", "least_change_taken_as_resolved": "26%"}, "refractive index": {"bar": "missed, with an error in a change of 4.1% among films, against a bar of 3.5% and 19% for predicting no change", "least_change_taken_as_resolved": "7%"}, "dielectric constant κ": {"bar": "missed, with an error in a change of 37% (45% among films), against a bar of 15% and 90% for predicting no change", "least_change_taken_as_resolved": "57%"}, "Tauc gap": {"bar": "missed, with an error in a change of 23%, against a bar of 9% and 39% for predicting no change", "least_change_taken_as_resolved": "26%"}, "mean bond length": {"bar": "missed, with an error in a change of 2.7% among films, against a bar of 2% and 22% for predicting no change", "least_change_taken_as_resolved": "4%"}, "mean coordination number": {"bar": "missed, with an error in a change of 13% (15% among films), against a bar of 10% and 69% for predicting no change", "least_change_taken_as_resolved": "17%"}}}, "known_limit": "In the comparison with measurements, five of nine films with much La or Zr had a calculated κ of 1.6 to 1.8 times the measured one, though two of LaLuO₃ had a third too little. So a rise in κ that comes from adding either may not be real.", "atoms_in_the_cell": {"Ba": 5, "Hf": 8, "La": 26, "O": 60}, "density_g_per_cm3": 6.33, "youngs_modulus_gpa": 82.071, "mean_coordination": 6.128, "mean_bond_length_angstrom": 2.414, "formation_energy_ev_per_atom": -3.607, "static_dielectric_constant": 19.994, "refractive_index": 2.003, "tauc_gap_ev": 4.714, "bulk_modulus_gpa": 64.844, "shear_modulus_gpa": 31.834, "electronic_dielectric_constant": 3.884, "hse06_gap_between_levels_at_gamma_ev": 4.319, "failures": [], "structure_from_the_learned_potential": {"cubic_cell_side_angstrom": 12.103, "positions_angstrom": {"Ba": [[1.778, 2.213, 8.555], [4.192, 10.734, 9.6], [7.39, 2.18, 2.811], [7.667, 4.895, 5.344], [10.211, 4.951, 2.847]], "Hf": [[1.526, 0.544, 11.885], [9.662, 7.697, 6.088], [8.455, 6.407, 8.708], [0.376, 7.35, 0.812], [3.415, 9.201, 1.054], [10.787, 0.125, 9.512], [5.991, 7.806, 10.948], [5.777, 2.084, 6.325]], "La": [[11.342, 10.697, 6.492], [11.729, 4.99, 6.657], [9.139, 1.617, 6.833], [1.301, 3.857, 1.492], [8.04, 10.969, 4.448], [4.165, 10.245, 4.315], [11.911, 1.885, 4.727], [2.437, 5.859, 10.538], [4.635, 5.29, 2.279], [5.367, 4.745, 8.859], [3.163, 4.429, 5.631], [3.94, 1.658, 3.063], [2.271, 7.709, 7.215], [7.743, 1.438, 10.518], [6.856, 7.794, 2.989], [5.787, 7.832, 6.527], [0.991, 10.918, 2.771], [7.402, 4.857, 0.234], [6.52, 10.958, 0.833], [11.114, 4.165, 10.56], [10.012, 9.885, 0.66], [8.071, 10.155, 9.441], [0.569, 7.745, 4.179], [4.246, 2.689, 11.624], [10.424, 1.566, 0.684], [11.377, 8.109, 9.352]], "O": [[7.096, 0.662, 5.768], [3.823, 9.213, 6.45], [0.494, 4.54, 8.796], [8.011, 0.928, 0.739], [7.688, 9.123, 11.539], [10.101, 0.313, 5.046], [2.96, 3.904, 3.321], [8.943, 8.2, 8.122], [3.105, 0.845, 10.655], [4.729, 9.334, 11.599], [5.529, 3.113, 4.697], [11.838, 8.872, 2.094], [2.543, 9.102, 2.938], [5.937, 6.819, 0.734], [0.44, 2.369, 11.849], [6.382, 11.706, 10.558], [5.772, 0.172, 2.855], [1.547, 7.783, 9.334], [1.506, 6.109, 5.655], [10.703, 6.665, 4.719], [10.732, 10.307, 8.784], [5.596, 3.333, 1.507], [6.838, 5.981, 7.544], [6.359, 3.355, 10.67], [5.101, 9.441, 2.18], [10.096, 6.058, 9.772], [3.972, 6.086, 7.184], [11.512, 2.641, 2.626], [2.274, 7.688, 0.359], [0.408, 5.548, 11.888], [3.207, 4.655, 0.459], [1.144, 3.221, 6.017], [11.095, 8.164, 11.701], [11.323, 0.851, 7.615], [4.037, 2.536, 7.129], [10.115, 1.963, 10.291], [7.644, 5.381, 2.582], [9.655, 11.433, 11.092], [2.445, 10.888, 0.683], [0.536, 0.043, 10.193], [3.427, 3.854, 9.809], [6.29, 9.546, 4.842], [6.153, 8.829, 9.078], [5.24, 6.618, 4.2], [9.508, 5.793, 7.059], [10.277, 3.352, 5.432], [0.62, 10.016, 4.864], [2.615, 1.723, 1.188], [2.646, 0.069, 3.992], [11.685, 8.072, 6.906], [8.222, 10.002, 2.287], [11.898, 11.885, 0.997], [0.398, 6.122, 2.404], [7.08, 3.031, 7.387], [9.505, 3.846, 0.446], [4.579, 6.597, 10.159], [9.509, 9.664, 5.654], [7.91, 7.377, 5.174], [8.688, 0.245, 8.613], [7.267, 6.205, 10.352]]}}, "structure_relaxed_by_dft": {"cubic_cell_side_angstrom": 12.06, "positions_angstrom": {"Ba": [[1.78, 2.183, 8.531], [4.15, 10.676, 9.516], [7.39, 2.178, 2.819], [7.618, 4.868, 5.324], [10.157, 4.882, 2.875]], "Hf": [[1.528, 0.522, 11.858], [9.615, 7.648, 6.06], [8.408, 6.381, 8.672], [0.367, 7.32, 0.811], [3.408, 9.156, 1.057], [10.753, 0.121, 9.45], [5.963, 7.784, 10.912], [5.762, 2.051, 6.334]], "La": [[11.291, 10.633, 6.456], [11.703, 4.972, 6.628], [9.122, 1.615, 6.788], [1.285, 3.847, 1.503], [8.022, 10.95, 4.407], [4.149, 10.217, 4.327], [11.903, 1.853, 4.718], [2.417, 5.844, 10.48], [4.604, 5.282, 2.276], [5.358, 4.727, 8.838], [3.169, 4.429, 5.628], [3.948, 1.669, 3.058], [2.274, 7.731, 7.175], [7.719, 1.438, 10.456], [6.829, 7.782, 2.987], [5.782, 7.852, 6.557], [1.013, 10.883, 2.779], [7.383, 4.839, 0.232], [6.494, 10.913, 0.812], [11.082, 4.155, 10.516], [9.996, 9.871, 0.667], [8.044, 10.122, 9.41], [0.559, 7.708, 4.162], [4.216, 2.682, 11.579], [10.392, 1.549, 0.656], [11.335, 8.049, 9.313]], "O": [[7.077, 0.665, 5.735], [3.836, 9.286, 6.524], [0.514, 4.574, 8.769], [7.977, 0.94, 0.739], [7.65, 9.082, 11.484], [10.065, 0.296, 4.992], [2.937, 3.895, 3.319], [8.88, 8.174, 8.065], [3.099, 0.817, 10.625], [4.715, 9.328, 11.554], [5.507, 3.12, 4.733], [11.791, 8.85, 2.097], [2.537, 9.048, 2.934], [5.905, 6.828, 0.739], [0.443, 2.364, 11.795], [6.351, 11.682, 10.486], [5.78, 0.172, 2.873], [1.546, 7.806, 9.282], [1.517, 6.1, 5.623], [10.647, 6.596, 4.7], [10.694, 10.25, 8.759], [5.556, 3.281, 1.524], [6.806, 5.953, 7.502], [6.34, 3.347, 10.642], [5.089, 9.418, 2.183], [10.035, 6.037, 9.748], [3.949, 6.1, 7.161], [11.472, 2.596, 2.608], [2.264, 7.649, 0.365], [0.39, 5.543, 11.835], [3.191, 4.638, 0.451], [1.151, 3.21, 6.0], [11.057, 8.161, 11.652], [11.311, 0.825, 7.557], [4.028, 2.472, 7.14], [10.087, 1.988, 10.162], [7.59, 5.349, 2.574], [9.611, 11.447, 11.054], [2.432, 10.84, 0.7], [0.533, 0.052, 10.157], [3.408, 3.843, 9.762], [6.284, 9.542, 4.86], [6.12, 8.788, 9.018], [5.145, 6.639, 4.165], [9.464, 5.742, 7.045], [10.259, 3.32, 5.396], [0.707, 9.967, 4.907], [2.594, 1.694, 1.2], [2.651, 0.08, 3.999], [11.623, 8.018, 6.865], [8.197, 9.936, 2.258], [11.854, 11.823, 0.996], [0.374, 6.089, 2.399], [7.065, 3.018, 7.376], [9.477, 3.832, 0.44], [4.551, 6.585, 10.121], [9.493, 9.595, 5.564], [7.857, 7.334, 5.153], [8.671, 0.222, 8.545], [7.217, 6.18, 10.314]]}}, "run_times": ["melt and quench on the learned potential PET-MAD-S 1.6 (with VASP's single points, to correct its pressure), 6 runs (99 to 102 atoms): 7,692 to 18,655 s each on 4 vCPUs (AMD EPYC).", "r²SCAN+rVV10 relaxation in VASP, 6 runs (99 to 102 atoms): 883 to 12,701 s each on 16 vCPUs (AMD EPYC, Intel Xeon).", "r²SCAN response to a field in VASP, 4 runs (99 to 102 atoms): 2,644 to 4,898 s each on 16 vCPUs (AMD EPYC, Intel Xeon).", "r²SCAN+rVV10 force constants in VASP, 4 runs (99 to 102 atoms): 1,084 to 2,257 s each on 16 vCPUs (AMD EPYC).", "r²SCAN+rVV10 elastic constants in VASP, 6 runs (99 to 102 atoms): 2,524 to 5,845 s each on 16 vCPUs (AMD EPYC, Intel Xeon).", "HSE06 levels in VASP, 4 runs (99 to 102 atoms): 401 to 592 s each on 16 vCPUs (AMD EPYC, Intel Xeon).", "r²SCAN optical spectrum in VASP, 4 runs (99 to 102 atoms): 1,202 to 2,177 s each on 16 vCPUs (AMD EPYC, Intel Xeon)."]}